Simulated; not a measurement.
{"formula": "Ba10N5ClF4", "space_group": "R-3m", "property": "electric field gradients and quadrupole couplings", "method": {"name": "r²SCAN", "program": "dft", "known_error": "In our tests on 74 crystals, 83 quadrupole couplings of various elements lay typically 10% from the measured ones, and within 25% four times in five, though small ones can be far off."}, "notes": ["The gradients are for atoms at rest. Vzz is the tensor's principal value of largest size. A coupling is the size of eQVzz/h, for the isotope's tabulated quadrupole moment Q (Stone, IAEA, INDC(NDS)-0833, 2021). A site's number counts its element's sites in the structure's order.", "The remaining notes are on the crystal's structure and ground state.", "The gap in r²SCAN is typically 20 to 30% too narrow, by our tests."], "values": {"sites": {"Ba1": {"Vzz_1e21_V_per_m2": 4.47, "asymmetry": 0.0, "isotope": "137Ba", "quadrupole_coupling_size_MHz": 25.5, "highest_NQR_line_MHz": 12.7}, "Ba2": {"Vzz_1e21_V_per_m2": -2.62, "asymmetry": 0.0, "isotope": "137Ba", "quadrupole_coupling_size_MHz": 14.9, "highest_NQR_line_MHz": 7.47}, "Ba3": {"Vzz_1e21_V_per_m2": 4.46, "asymmetry": 0.0, "isotope": "137Ba", "quadrupole_coupling_size_MHz": 25.5, "highest_NQR_line_MHz": 12.7}, "Ba4": {"Vzz_1e21_V_per_m2": 4.47, "asymmetry": 0.0, "isotope": "137Ba", "quadrupole_coupling_size_MHz": 25.5, "highest_NQR_line_MHz": 12.7}, "Ba5": {"Vzz_1e21_V_per_m2": 4.36, "asymmetry": 0.0, "isotope": "137Ba", "quadrupole_coupling_size_MHz": 24.9, "highest_NQR_line_MHz": 12.4}, "N1": {"Vzz_1e21_V_per_m2": 0.53, "asymmetry": 0.0, "isotope": "14N", "quadrupole_coupling_size_MHz": 0.263, "highest_NQR_line_MHz": 0.197}, "N2": {"Vzz_1e21_V_per_m2": 0.7, "asymmetry": 0.0, "isotope": "14N", "quadrupole_coupling_size_MHz": 0.344, "highest_NQR_line_MHz": 0.258}, "N3": {"Vzz_1e21_V_per_m2": 0.53, "asymmetry": 0.0, "isotope": "14N", "quadrupole_coupling_size_MHz": 0.263, "highest_NQR_line_MHz": 0.197}, "Cl": {"Vzz_1e21_V_per_m2": 1.83, "asymmetry": 0.0, "Vzz_axis": "along c", "isotope": "35Cl", "quadrupole_coupling_size_MHz": 3.62, "highest_NQR_line_MHz": 1.81}, "F1": {"Vzz_1e21_V_per_m2": -0.43, "asymmetry": 0.0}, "F2": {"Vzz_1e21_V_per_m2": -0.43, "asymmetry": 0.0}}}, "structure": {"cell": {"a": 4.016, "c": 102.478}, "sites": [["Ba", "6c", 0, 0, 0.0498], ["Ba", "6c", 0, 0, 0.1435], ["Ba", "6c", 0, 0, 0.2543], ["Ba", "6c", 0, 0, 0.348], ["Ba", "6c", 0, 0, 0.4476], ["N", "3a", 0, 0, 0], ["N", "6c", 0, 0, 0.2044], ["N", "6c", 0, 0, 0.3978], ["Cl", "3b", 0, 0, 0.5], ["F", "6c", 0, 0, 0.0967], ["F", "6c", 0, 0, 0.3011]], "relaxed_in": "r²SCAN", "starting_structure": "a guess, made by putting other elements into another crystal's structure, and relaxing or resizing it with learned potentials"}, "ground_state": {"method": "r²SCAN", "program": "dft", "energy_above_hull_meV_per_atom": 1, "magnetic_order": "none"}, "notes_on_the_results": {"notes": ["By Löwdin's projections, Cl's p orbital along the axis of Vzz holds 1.80 electrons, and the two across it 1.84 each on average. These counts move charge from anions to cations, so they compare only between sites with like neighbours, and to about 0.03 electron. In our tests an imbalance of under 0.2 electron followed the gradient poorly."]}, "run_times": {"this_property": ["r²SCAN single point with electric field gradients (20 atoms, 100 k-points): 31 s on 4 vCPUs (Intel Xeon).", "r²SCAN single point (20 atoms, 100 k-points): 58 s on 4 vCPUs (Intel Xeon).", "Together these used 5.9 vCPU-minutes."]}}